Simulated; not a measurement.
{"material": "amorphous Sb₄₈Ge₁₆Te₃₆", "family": "selector and phase-change alloys", "design": {"base": "Sb", "second": "Te", "second_percent": 36, "third": "Ge", "third_percent": 16, "fourth": null, "fourth_percent": 0}, "nominal_atomic_percent": {"Ge": 16.0, "Sb": 48.0, "Te": 36.0}, "method": "One cell of this glass, which learned potentials quenched from the melt and DFT then relaxed. One cell's values scatter about the glass's. The melts were cooled under a load, which was chosen to bring six trial glasses near their measured densities. So fast a quench leaves more disorder than a real glass has, and the composition may really crystallise or unmix. VASP then calculated the cells in r²SCAN+rVV10 at one k-point, without spin. A cell counts as relaxed if no force is over 0.15 eV/Å. A learned potential proposes how the ions follow a strain or a field, and directions in which it slides are pinned. That can leave one cell's modulus a fifth too high. The moduli are Voigt's averages, an upper bound. Neighbours are counted within 0.4 Å of the sum of their covalent radii but not across four-membered rings, and their means are over the atoms. The mean bond length averages each kind of bond's median. The formation energy is from the elements' crystals and molecules, whose runs had their own cutoff and k-meshes, with no correction. The electrons' responses are plain r²SCAN's. The spectrum is of independent electrons on a finer mesh, with the empty bands raised by HSE06's shift. Tauc's line is fitted where α is 100,000 to 400,000 per cm. The index is at 1550 nm, from that spectrum alone. The index leaves out the defects' absorption, below the Tauc gap or under 0.25 eV in r²SCAN. A nearly gapless cell's index can be a fifth from the others'.", "check_against_measurements": {"summary": "Against measurements on chalcogenide films and glasses, this method's mean error, and its root-mean-square error in a change, were: density 3% low and 4% (32 cases, and 1 with no value); Young's modulus 14% low and 20% (32 cases); index 7% high and 11% (18 cases); dielectric constant κ 4% high and 24% (8 cases, and 2 with no value); Tauc gap 22% low and 29% (27 cases). Over amorphous materials of all sorts, they were 1% high and 2% for 50 bond lengths, and 1% high and 13% for 53 coordination numbers. Between like materials the Tauc gap did no better than predicting no change. There were too few cases to judge dielectric constant κ. No formation energy or thermal conductivity was compared.", "properties": {"density": {"bar": "met", "least_change_taken_as_resolved": "10%"}, "Young's modulus": {"bar": "missed, with an error in a change of 20%, against a bar of 13% and 44% for predicting no change", "least_change_taken_as_resolved": "22%"}, "refractive index": {"bar": "missed, with an error in a change of 11%, against a bar of 3.5% and 22% for predicting no change", "least_change_taken_as_resolved": "13%"}, "mean bond length": {"bar": "missed, with an error in a change of 2.7% among films, against a bar of 2% and 22% for predicting no change", "least_change_taken_as_resolved": "4%"}, "mean coordination number": {"bar": "missed, with an error in a change of 13% (15% among films), against a bar of 10% and 69% for predicting no change", "least_change_taken_as_resolved": "17%"}}, "failed": {"Tauc gap, between like materials": "an error in a change of 29%, against a bar of 9% and 24% for predicting no change"}}, "atoms_in_the_cell": {"Ge": 16, "Sb": 48, "Te": 36}, "density_g_per_cm3": 5.745, "youngs_modulus_gpa": 24.619, "mean_coordination": 2.92, "mean_bond_length_angstrom": 2.809, "formation_energy_ev_per_atom": 0.073, "refractive_index": 5.127, "tauc_gap_ev": 0.363, "bulk_modulus_gpa": 18.794, "shear_modulus_gpa": 9.604, "hse06_gap_between_levels_at_gamma_ev": 0.586, "failures": ["It gave no response to a field. Its gap in r²SCAN is under 0.25 eV, which is too narrow for a finite field."], "structure_from_the_learned_potential": {"cubic_cell_side_angstrom": 14.701, "positions_angstrom": {"Ge": [[10.373, 3.365, 5.936], [10.235, 1.258, 7.238], [11.481, 0.901, 9.402], [7.257, 1.756, 5.141], [6.979, 9.135, 2.435], [5.938, 5.196, 2.059], [4.248, 6.312, 11.088], [13.366, 11.358, 1.805], [0.212, 7.402, 5.526], [4.075, 9.346, 13.65], [4.952, 1.935, 4.288], [3.584, 3.951, 11.061], [6.666, 7.15, 5.507], [4.975, 7.072, 13.324], [12.748, 4.372, 11.635], [10.863, 3.033, 10.619]], "Sb": [[6.792, 3.747, 8.506], [1.829, 9.288, 0.397], [0.159, 8.245, 2.983], [1.859, 11.97, 10.977], [9.349, 11.919, 8.344], [3.984, 2.69, 8.738], [6.832, 10.668, 8.864], [3.461, 0.31, 12.247], [0.962, 6.747, 13.451], [8.122, 8.483, 10.258], [11.055, 6.777, 5.332], [14.692, 10.278, 9.651], [9.101, 13.616, 11.437], [3.042, 5.247, 7.461], [8.954, 7.842, 6.943], [1.986, 7.695, 10.808], [7.812, 9.69, 12.977], [14.39, 14.164, 11.888], [3.399, 5.588, 0.198], [5.376, 13.5, 13.98], [0.727, 10.825, 6.871], [1.005, 1.395, 10.235], [9.191, 10.46, 5.822], [5.078, 1.13, 1.708], [1.79, 4.642, 3.061], [12.723, 1.931, 0.339], [12.825, 8.199, 7.044], [12.984, 13.747, 4.379], [1.34, 1.778, 2.697], [0.879, 3.938, 11.779], [3.404, 11.138, 2.223], [10.003, 10.854, 14.52], [13.057, 12.719, 9.66], [10.649, 9.603, 9.449], [6.818, 13.56, 2.438], [13.77, 1.851, 4.559], [5.768, 10.775, 0.396], [13.29, 8.765, 12.78], [7.814, 4.301, 5.743], [3.516, 13.058, 4.785], [7.494, 6.928, 14.157], [9.383, 3.0, 12.867], [3.515, 11.434, 7.153], [12.092, 9.183, 2.841], [2.535, 13.646, 8.695], [6.581, 12.146, 11.36], [12.083, 4.825, 7.284], [8.912, 0.815, 3.24]], "Te": [[11.887, 13.498, 1.724], [11.448, 3.071, 3.519], [2.843, 13.445, 0.76], [2.454, 8.129, 6.538], [14.187, 5.837, 1.755], [7.376, 2.894, 1.519], [7.7, 1.375, 11.162], [12.279, 6.832, 10.853], [0.375, 4.751, 5.582], [7.886, 5.244, 11.933], [13.627, 2.123, 8.359], [11.473, 11.057, 11.761], [11.896, 0.625, 12.674], [0.765, 2.098, 14.491], [3.731, 7.61, 2.148], [8.007, 6.629, 3.172], [11.457, 8.085, 0.138], [5.068, 14.409, 9.968], [2.891, 1.12, 5.71], [8.719, 13.554, 14.239], [9.853, 4.947, 9.033], [12.139, 10.606, 5.678], [4.056, 10.106, 11.133], [11.926, 4.531, 14.125], [6.27, 13.296, 5.182], [4.677, 2.721, 13.058], [5.967, 9.707, 4.816], [4.679, 4.538, 4.462], [10.248, 13.996, 5.472], [7.647, 0.948, 7.654], [0.609, 11.926, 3.497], [14.522, 11.314, 14.174], [5.405, 6.59, 8.725], [0.767, 5.533, 9.265], [14.506, 13.602, 7.208], [9.091, 10.806, 2.571]]}}, "structure_relaxed_by_dft": {"cubic_cell_side_angstrom": 14.967, "positions_angstrom": {"Ge": [[10.373, 3.519, 6.096], [10.473, 1.381, 7.363], [11.781, 1.045, 9.556], [7.393, 1.911, 5.338], [7.173, 8.955, 2.154], [6.014, 5.303, 2.267], [4.414, 6.321, 11.285], [13.555, 11.532, 1.877], [0.22, 7.54, 5.592], [4.141, 9.539, 13.838], [5.031, 2.023, 4.609], [3.653, 3.918, 11.283], [6.654, 7.357, 5.481], [5.077, 7.233, 13.513], [13.059, 4.442, 11.762], [11.054, 3.215, 10.802]], "Sb": [[6.965, 3.722, 8.748], [1.902, 9.338, 0.4], [0.122, 8.374, 3.017], [2.0, 12.191, 11.214], [9.912, 12.099, 8.59], [4.144, 2.717, 8.883], [7.241, 11.06, 8.85], [3.744, 0.118, 12.402], [1.104, 6.816, 13.508], [8.385, 8.515, 9.706], [11.276, 7.03, 5.688], [0.093, 10.503, 9.964], [9.387, 13.879, 11.617], [3.216, 5.166, 7.636], [8.962, 8.305, 6.816], [2.169, 7.795, 10.913], [8.008, 9.88, 13.295], [14.631, 14.344, 12.199], [3.426, 5.625, 14.889], [5.615, 13.694, 14.388], [0.877, 10.847, 7.143], [1.025, 1.37, 10.581], [9.69, 10.979, 5.985], [4.887, 1.272, 2.044], [1.578, 4.766, 3.126], [12.745, 2.024, 0.283], [13.187, 8.513, 7.19], [13.009, 14.254, 4.426], [0.961, 1.906, 2.917], [0.945, 4.08, 11.88], [3.058, 11.371, 2.288], [10.196, 10.966, 14.853], [13.376, 12.953, 9.875], [11.053, 9.645, 9.64], [6.781, 14.059, 2.495], [13.591, 2.109, 4.645], [6.039, 10.861, 0.176], [13.553, 8.917, 13.041], [7.833, 4.465, 6.02], [3.584, 13.348, 4.952], [7.586, 7.191, 14.456], [9.529, 3.062, 13.029], [3.599, 11.7, 7.333], [12.33, 9.286, 2.859], [2.533, 13.907, 8.863], [6.849, 12.374, 11.397], [12.064, 4.957, 7.537], [8.885, 1.052, 3.235]], "Te": [[12.071, 13.712, 1.84], [11.403, 3.571, 3.642], [2.976, 13.65, 0.65], [2.414, 8.311, 6.757], [14.36, 5.949, 1.757], [7.212, 2.927, 1.515], [7.834, 1.263, 11.529], [12.724, 6.953, 11.007], [0.28, 4.899, 5.648], [7.773, 5.234, 12.327], [13.982, 2.393, 8.782], [11.766, 11.031, 12.001], [12.192, 0.765, 12.769], [0.557, 1.981, 0.091], [3.778, 7.602, 1.915], [8.223, 6.583, 3.369], [11.769, 8.148, 0.197], [5.288, 14.445, 10.077], [3.178, 1.028, 6.183], [9.056, 13.664, 14.409], [9.9, 5.157, 9.357], [12.552, 10.867, 5.718], [4.119, 10.242, 11.259], [12.22, 4.631, 14.268], [6.362, 13.453, 5.235], [4.924, 2.559, 13.142], [5.755, 9.595, 4.305], [4.67, 4.615, 4.596], [10.38, 14.4, 5.506], [7.87, 0.935, 7.799], [0.603, 12.083, 3.537], [14.655, 11.465, 14.503], [5.517, 6.582, 8.889], [0.896, 5.51, 9.389], [14.852, 13.781, 7.501], [9.055, 10.851, 2.467]]}}, "run_times": ["melt and quench on a learned NEP in LAMMPS, and an anneal on PET-MAD-S 1.6, 6 runs (100 atoms): 674 to 910 s each on 4 vCPUs (Intel Xeon).", "r²SCAN+rVV10 relaxation in VASP, 6 runs (100 atoms): 746 to 2,190 s each on 16 vCPUs (AMD EPYC, Intel Xeon).", "r²SCAN response to a field in VASP, with no result, 3 runs: 99 to 12,154 s each on 16 vCPUs (AMD EPYC).", "r²SCAN+rVV10 elastic constants in VASP, 6 runs (100 atoms): 964 to 1,387 s each on 16 vCPUs (AMD EPYC, Intel Xeon).", "HSE06 levels in VASP, 4 runs (100 atoms): 175 to 358 s each on 16 vCPUs (AMD EPYC, Intel Xeon).", "r²SCAN optical spectrum in VASP, 4 runs (100 atoms): 477 to 1,046 s each on 16 vCPUs (AMD EPYC, Intel Xeon).", "r²SCAN response to a field in VASP (100 atoms): 3,507 s on 16 vCPUs (AMD EPYC).", "r²SCAN+rVV10 force constants in VASP (100 atoms): 823 s on 16 vCPUs (AMD EPYC)."]}